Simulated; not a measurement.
{"formula": "Rb2Tl3InCl6", "space_group": "C2/m", "property": "effective masses", "method": {"name": "r²SCAN+rVV10 without spin–orbit coupling or phonons, as the bare bands' conductivity masses, averaged over each edge's carriers at 300 K", "program": "The DFT code and BoltzTraP2 26.3.1", "known_error": "In our tests against HSE06 with spin–orbit coupling, r²SCAN's mean masses were 8% off for the electrons of 12 semiconductors and 13% off for the holes of nine, which were mostly too light."}, "notes": ["A carrier's mass is the harmonic mean over directions.", "The distance to the next band is the least at one k-point, among the states within 0.1 eV of the edge.", "Spin–orbit coupling on its heavy atoms can change the masses markedly.", "Coordinates of k are in the reciprocal axes of the conventional cell.", "The remaining notes are on the crystal's structure and ground state.", "Without spin–orbit coupling, the gap in r²SCAN+rVV10 of a halide of Tl or Pb is typically about 10% too narrow.", "With spin–orbit coupling a gap in r²SCAN+rVV10 is usually too narrow, so it needn't be nearer the real one than the gap without."], "structure": {"cell": {"a": 19.768, "b": 4.541, "c": 9.071, "beta": 103.33}, "sites": [["Rb", "4i", 0.3346, 0, 0.1702], ["Tl", "2a", 0, 0, 0], ["Tl", "4i", 0.3329, 0, 0.6671], ["In", "2c", 0, 0, 0.5], ["Cl", "4i", 0.1657, 0, 0.0839], ["Cl", "4i", 0.1644, 0, 0.5775], ["Cl", "4i", 0.498, 0, 0.7475]], "relaxed_in": "r²SCAN+rVV10", "starting_structure": "a calculated one from the Alexandria database"}, "values": {"electron_mass_mₑ": 0.49, "electron_masses_by_direction_mₑ": {"along c": 0.33, "along b": 0.37, "normal to the bc plane": 3.0}, "electron_density_of_states_mass_mₑ": 0.83, "effective_density_of_conduction_states_at_300_K_per_cm3": 1.9e+19, "conduction_bottom_at": "zone-boundary point k = (1, 0, 0)", "distance_to_the_next_conduction_band_eV": 0.51, "hole_mass_mₑ": 0.77, "hole_masses_by_direction_mₑ": {"along b": 0.49, "along c": 0.55, "normal to the bc plane": 44}, "hole_density_of_states_mass_mₑ": 1.7, "effective_density_of_valence_states_at_300_K_per_cm3": 5.7e+19, "valence_top_at": "near k = (0, 0.5, 0)", "distance_to_the_next_valence_band_eV": 1.02}, "ground_state": {"method": "r²SCAN+rVV10", "program": "dft", "energy_above_hull_meV_per_atom": 56, "magnetic_order": "none"}, "run_times": {"this_property": ["r²SCAN+rVV10 single point with band energies, 6 runs (12 atoms, 24 k-points): from 10 s (bands at 320 k-points) to 17 s (bands at 263 k-points) on 16 vCPUs, summing to 81 s.", "BoltzTraP2, band interpolation and Boltzmann transport (12 atoms, 2 bands, 678 irreducible k-points): 23 s on 4 vCPUs (AMD EPYC).", "Together these used 23 vCPU-minutes."]}}